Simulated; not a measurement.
{"formula": "AlTaO4", "space_group": "Pbcn", "property": "lattice thermal conductivity", "of": {"temperature_K": 300}, "method": {"name": "the phonons' Boltzmann equation with three-phonon, four-phonon and isotope scattering, and wave-like tunnelling between branches, on forces from r²SCAN", "program": "The DFT code, phono3py 4.13 and FourPhonon 1.3, with our own scripts for the force constants", "known_error": "In our test of r²SCAN near 300 K on 44 crystals that are bonded in three dimensions, it lay typically 13% above single crystals' measured values and 50% above polycrystals', and one in ten was off by a factor of 2."}, "notes": ["The crystal is taken as perfectly ordered, and any mixing of its elements on one kind of site, as in a solid solution, would usually lower the conductivity, and greatly if their masses differ widely.", "The conductivity is a mean over directions, for the perfect lattice as it is at 0 K, whether or not that survives to this temperature.", "The force constants were fitted to the forces in 58 randomly displaced supercells, with Born charges found by perturbation theory with r²SCAN.", "The strongest bonds set the cubic forces' share, which says little of a loosely held atom.", "The carriers' medians are weighted by the heat that each mode carries, and that of the free path needn't be the product of the other two. These medians follow whichever modes still carry the heat, so more scattering can raise them.", "The carriers' speed along a direction is only its part that way, and the figures that name no direction are of the mean.", "Branches are counted from the lowest at each wavevector.", "The phonons' mesh has 243 wavevectors, and a listed mode's share of the heat is that of all its equivalent wavevectors together. The modes nearest Γ also stand for the longer waves that the mesh misses, so their shares, and those of the lowest frequencies, depend on the mesh.", "Tunnelling between branches is in the conductivity, and is left out of the shares of the heat and of the medians. Tunnelling isn't calculated again for any figure in grains, with one isotope or without four-phonon scattering.", "The grains' walls are taken to scatter every phonon.", "Wavevectors q are in the reciprocal axes of the conventional cell.", "The values leave out spin–orbit coupling.", "The remaining notes are on the crystal's structure and ground state.", "In a wide-gap oxide of Ti, V, Nb, Ta, Mo or W, the gap in r²SCAN is typically 0 to 15% below the measured edge of absorption, by our tests."], "values": {"conductivity_W_per_m_K": 11, "conductivity_by_axis_W_per_m_K": {"a": 14, "b": 6.9, "c": 13}, "isotopically_pure_conductivity_W_per_m_K": 11, "conductivity_in_100_nm_grains_W_per_m_K": 7.2, "lattice_thermal_diffusivity_mm2_per_s": 3.9, "isochoric_heat_capacity_MJ_per_m3_K": 2.89, "heat_carriers": {"median_free_path_nm": 48, "median_speed_km_per_s": 3.3, "median_lifetime_ps": 13, "percent_of_heat_capacity_that_carries_half_the_heat": 0.88}, "heat_carriers_along_the_best_direction": {"median_speed_km_per_s": 2.8, "median_lifetime_ps": 13, "percent_of_heat_capacity_that_carries_half_the_heat": 0.49}, "heat_carriers_along_the_worst_direction": {"median_speed_km_per_s": 2.4, "median_lifetime_ps": 15, "percent_of_heat_capacity_that_carries_half_the_heat": 0.34}, "frequency_below_which_heat_is_carried_cm-1": {"50%": 90, "90%": 291}, "percent_of_heat_by_frequency_cm-1": {"0 to 50": 17, "50 to 100": 39, "100 to 150": 21, "150 to 200": 8, "200 to 250": 2, "250 to 300": 4, "300 to 350": 3, "350 to 400": 1, "over 400": 4}, "percent_of_heat_by_branch": {"1": 22, "2": 16, "3": 20, "4": 5, "5": 9, "6": 3, "7 to 72": 25}, "modes_that_carry_the_most_heat": [{"branch": 3, "at": "q = (1/9, 0, 0)", "equivalent_wavevectors": 2, "frequency_cm-1": 60, "speed_km_per_s": 7.0, "lifetime_ps": 64, "percent_of_heat": 7.3}, {"branch": 3, "at": "q = (0, 1/3, 0)", "equivalent_wavevectors": 2, "frequency_cm-1": 73, "speed_km_per_s": 7.0, "lifetime_ps": 24, "percent_of_heat": 3.7}, {"branch": 3, "at": "q = (0, 0, 1/9)", "equivalent_wavevectors": 2, "frequency_cm-1": 57, "speed_km_per_s": 6.9, "lifetime_ps": 34, "percent_of_heat": 3.4}, {"branch": 1, "at": "q = (1/9, 0, 1/9)", "equivalent_wavevectors": 4, "frequency_cm-1": 40, "speed_km_per_s": 3.1, "lifetime_ps": 78, "percent_of_heat": 3.0}, {"branch": 3, "at": "q = (1/9, 0, 1/9)", "equivalent_wavevectors": 4, "frequency_cm-1": 90, "speed_km_per_s": 6.9, "lifetime_ps": 14, "percent_of_heat": 2.5}, {"branch": 1, "at": "q = (0, 0, 1/9)", "equivalent_wavevectors": 2, "frequency_cm-1": 33, "speed_km_per_s": 4.2, "lifetime_ps": 69, "percent_of_heat": 2.5}, {"branch": 1, "at": "q = (1/9, 1/3, 0)", "equivalent_wavevectors": 4, "frequency_cm-1": 47, "speed_km_per_s": 3.3, "lifetime_ps": 46, "percent_of_heat": 2.3}, {"branch": 5, "at": "q = (1/9, 1/3, 1/9)", "equivalent_wavevectors": 8, "frequency_cm-1": 113, "speed_km_per_s": 5.1, "lifetime_ps": 12, "percent_of_heat": 2.3}], "heat_capacity_weighted_anharmonic_linewidth_percent_of_frequency": 1.2, "cubic_forces_at_classical_thermal_displacements_percent_of_harmonic": 13, "four_phonon_percent_of_heat_carrying_phonons_scattering": 4, "tunnelling_percent_of_conductivity": 6}, "measured": ["Measured on TaAlO4 (C2/m): thermal conductivity 3.9 W/(m K) (polycrystal, 94.5% dense, 298 K, laser flash with DSC heat capacity)."], "structure": {"cell": {"a": 4.473, "b": 11.287, "c": 4.758}, "sites": [["Al", "4c", 0, 0.0652, 0.25], ["Ta", "4c", 0, 0.3319, 0.25], ["O", "8d", 0.2261, 0.1873, 0.081], ["O", "8d", 0.2329, 0.0574, 0.577]], "relaxed_in": "r²SCAN", "starting_structure": "a measured one from the Crystallography Open Database"}, "ground_state": {"method": "r²SCAN", "program": "dft", "energy_above_hull_meV_per_atom": 0, "magnetic_order": "none"}, "notes_on_the_results": {"notes": ["The conductivity would be 4% higher without four-phonon scattering, and unchanged in the relaxation-time approximation.", "Our own correction for the longest sound waves, which phono3py's mesh samples poorly, gives 15% of the conductivity.", "A separate calculation of its harmonic spectrum, by frozen waves, found no imaginary mode at its own wavevectors."]}, "run_times": {"this_property": ["Drawing of randomly displaced supercells: 2 s on 4 vCPUs (Intel Xeon).", "r²SCAN single point, 54 runs: from 7 s (72 atoms, 2×2×2 k-mesh) to 54 s (120 atoms, 2×2×2 k-mesh) on 16 vCPUs, summing to 18 min.", "r²SCAN single point, 8 runs: from 19 s to 31 s (both of those: 72 atoms, 4 k-points) on 4 vCPUs, summing to 3.3 min.", "r²SCAN DFPT permittivity and Born charges with their ground state (24 atoms, 40 k-points, 192-point k-mesh for the field's response in a reduced basis): 99 s on 16 vCPUs (AMD EPYC).", "phono3py and FourPhonon, phonon Boltzmann transport with three-phonon scattering and randomly sampled four-phonon processes, after a fit of force constants to given forces (24 atoms, 243 three-phonon q-points): 7.6 min on 16 vCPUs (Intel Xeon).", "Together these used 7.5 vCPU-hours."]}}